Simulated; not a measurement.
{"formula": "UO2(OH)2", "space_group": "Cmce", "property": "refractive index and optical absorption", "method": {"name": "r²SCAN+rVV10 by independent particles, moved to HSE06's gap, without excitons, local fields, phonons or spin–orbit coupling", "program": "dft", "known_error": "In our tests on 54 crystals with direct gaps over 1.2 eV, it missed the refractive index measured below the gap by 3% on average, while Abbe numbers were about a quarter too high, and absorption near the edge was often only half the measured."}, "notes": ["Local fields would lower the index and the absorption most for light polarised perpendicular to its layers. In our tests on four layered semiconductors, that index less the one within the layers was 0.2 to 0.6 too high, so a large birefringence may be half the real one, and a small one many times too small or of the wrong sign. With an empty 5f shell, the real absorption can begin far under HSE06's gap. UO₃'s begins about 1 eV under it (Wei et al., Chem. Sci. 16, 6744, 2025), and uranyl salts absorb from 2.5 eV (Skrodzki et al., Sci. Rep. 8, 11629, 2018), though our HSE06 gives UO₂F₂ a gap of 5.0 eV. If p, d or f levels of uranium form a band edge, spin–orbit coupling mixes them, which can brighten a weak or forbidden transition, though not one that parity forbids, and can shrink the spread between polarisations. r²SCAN+rVV10 misplaces the f levels of uranium, so the transitions from or to them are unreliable.", "The onsets share the error of HSE06's gap.", "The remaining notes are on the crystal's structure and ground state.", "Where empty 5f levels set the gap, that in r²SCAN+rVV10 can be far narrower than a hybrid functional's, and we haven't tested it against measurement.", "With spin–orbit coupling a gap in r²SCAN+rVV10 is usually too narrow, so it needn't be nearer the real one than the gap without."], "caution": "Some of these results are doubtful; see the notes after them.", "structure": {"cell": {"a": 4.211, "b": 10.221, "c": 6.83}, "sites": [["U", "4a", 0, 0, 0], ["O", "8f", 0, 0.0707, 0.3501], ["O", "8f", 0, 0.1618, 0.9004], ["H", "8f", 0, 0.1665, 0.3548]], "relaxed_in": "r²SCAN+rVV10", "starting_structure": "a calculated one from the Materials Project"}, "values": {"refractive_index_at_long_wavelengths": 1.94, "electronic_permittivity": 3.77, "refractive_index_at_589_nm": 1.98, "refractive_index_at_589_nm_by_polarisation": {"along a": 1.95, "along b": 2.09, "along c": 1.91}, "birefringence_at_long_wavelengths": 0.185, "birefringence_at_589_nm": 0.175, "abbe_number": 31, "onset_of_direct_absorption_at_1_per_μm_eV": 4.32, "onset_above_band_gap_eV": 0.41, "onset_of_direct_absorption_at_10_per_μm_eV": 4.59, "direct_absorption_at_589_nm_per_μm": 0, "efficiency_of_an_ideal_solar_cell_0.5_μm_thick_by_direct_absorption_percent": 0.0}, "measured": ["Measured on UO3(H2O) (β, Pbca): refractive index 1.78 (at 589 nm, greatest principal value).", "Measured on UO3(H2O) (β, Pbca): refractive index 1.745 (at 589 nm, middle principal value).", "Measured on UO3(H2O) (β, Pbca): refractive index 1.735 (at 589 nm, least principal value)."], "ground_state": {"method": "r²SCAN+rVV10", "program": "dft", "energy_above_hull_meV_per_atom": 0, "magnetic_order": "none"}, "notes_on_the_results": {"notes": ["Every transition is moved up by 1.74 eV, which makes the least direct gap 3.92 eV, as in HSE06. That is also its band gap, to within 0.02 eV.", "The transition across r²SCAN+rVV10's least direct gap, at Γ, is forbidden or nearly so: its Kane energy 2|p|²/m is under 0.01 eV. No transition at that point up to 3.0 eV higher has a mean Kane energy of 1 eV.", "Direct absorption that is under 1 per μm, but can still matter in a thick piece, begins at the least direct gap of 3.92 eV.", "Some polarisation reaches 1 per μm at 4.24 eV, and at 4.65 eV all of them do, a spread of 0.41 eV. By axis, it is first reached at 4.24 eV along a, 4.65 eV along b and 4.44 eV along c.", "Up to 11 eV, the mean ε₂, smoothed, has peaks of 2.6 at 5.5 eV, 2.0 at 7.4 eV and 4.0 at 9.1 eV.", "Spin–orbit coupling, which is left out, narrows the least direct gap by 0.28 eV, and may move the onsets by as much.", "A uranyl group also absorbs light from about 2.5 eV (Skrodzki et al., 2018, Sci. Rep. 8, 11629), by an excitation within the group, which a band gap leaves out."]}, "run_times": {"this_property": ["HSE06 single point with band energies (14 atoms, 108 k-points, bands at 5 k-points): 78 s on 16 vCPUs (AMD EPYC).", "r²SCAN+rVV10 single point with independent-particle optics, 2 runs (14 atoms, 120 k-points): 19 s (1 k-point for the optics, 44 empty bands) and 2.7 min (60 empty bands) on 4 vCPUs (AMD EPYC).", "Together these used 33 vCPU-minutes."]}}